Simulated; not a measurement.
{"formula": "K2SnSbH", "space_group": "P2_1/m", "property": "spin–orbit splittings at the band edges", "method": {"name": "r²SCAN with spin–orbit coupling", "program": "dft", "known_error": "In our tests on 11 semiconductors with no atom heavier than tellurium, r²SCAN's split-off energies were typically 5% under the measured ones (in Carrier and Wei, arXiv:cond-mat/0403409), while its gaps are usually too narrow, and its spin splittings have had only one test against measurement (Sakano et al., arXiv:1205.3005)."}, "notes": ["The bands, and so the gap, were made self-consistent with spin–orbit coupling, with no atom moved.", "The crystal has an inversion, which with time reversal keeps every level twofold, so no band's spins are split.", "Coordinates of k are in the reciprocal axes of the conventional cell.", "The remaining notes are on the crystal's structure and ground state.", "Without spin–orbit coupling, a narrow gap in r²SCAN+rVV10 of a compound of Sb, Te, Hg or Tl can be too wide as well as too narrow."], "structure": {"cell": {"a": 6.857, "b": 4.395, "c": 10.612, "beta": 102.56}, "sites": [["K", "2e", 0.1997, 0.25, 0.4105], ["K", "2e", 0.7076, 0.25, 0.9319], ["Sn", "2e", 0.6645, 0.25, 0.3167], ["Sb", "2e", 0.1586, 0.25, 0.7965], ["H", "2e", 0.416, 0.25, 0.2079]], "relaxed_in": "r²SCAN+rVV10", "starting_structure": "a calculated one from the Alexandria database"}, "values": {"r²SCAN_gap_without_the_coupling_eV": 0.74, "r²SCAN_gap_with_the_coupling_eV": 0.71, "valence_top_at": "zone-boundary point k = (0.5, 0, −0.5)", "conduction_bottom_at": "zone-boundary point k = (0.5, 0, −0.5)", "valence_spin_splitting_meV": 0, "valence_spin_splitting_coefficient_α_eV_Å": 0, "conduction_spin_splitting_meV": 0, "conduction_spin_splitting_coefficient_α_eV_Å": 0}, "ground_state": {"method": "r²SCAN+rVV10", "program": "dft", "energy_above_hull_meV_per_atom": 0, "magnetic_order": "none"}, "notes_on_the_results": {"notes": ["Without the coupling, neither edge is a threefold level that lies clear of the other bands, so no split-off energy is given."]}, "run_times": {"this_property": ["r²SCAN single point, 2 runs (10 atoms): 7 s (36 k-points) and 11 s (140 k-points) on 4 vCPUs (AMD EPYC).", "r²SCAN single point with band energies (10 atoms, 72 k-points, bands at 127 k-points): 12 s on 16 vCPUs (Intel Xeon).", "r²SCAN single point with band energies, 2 runs (10 atoms, 72 k-points): 12 s (bands at 19 k-points) and 12 s (bands at 11 k-points) on 4 vCPUs (AMD EPYC).", "r²SCAN+SOC single point with band energies (10 atoms, 48 k-points, with a search for the band edges over many further k-points): 13 s on 16 vCPUs (AMD EPYC).", "Together these used 9.5 vCPU-minutes."]}}